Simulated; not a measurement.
{"formula": "SrMoO4", "space_group": "I4_1/a", "property": "the electronic and static permittivities, Born charges and optical vibrations at Γ", "method": {"name": "the dielectric response, starting from the crystal as relaxed in r²SCANh", "program": "our DFT code", "run_in": "r²SCANh", "as_run": ["Our DFT code calculated the response to a field and the vibrations at Γ by perturbation theory in r²SCANh, for the relaxed crystal. The force constants come from a coarser k-mesh than usual, and are corrected by the change that r²SCAN shows between the two."], "by_quantity": ["birefringence: r²SCANh, of the electrons alone, at long wavelengths; in size", "refractive index: r²SCANh, of the electrons alone, at long wavelengths"], "in_general": "Perturbation theory gives the electronic permittivity and, except in most magnets, the Born charges. Where it can't take the ground state's functional, another stands in. Harmonic vibrations give the ions' part. Against measurements, r²SCAN's electronic permittivity was typically 5% off (HSE06's 2%), at worst 31% high or 66% low, and the top frequency 3%. Across 120 crystals, r²SCAN's static permittivity was typically 4% off below 20, and 21% above. Our DFT code gives the electrons' response and force constants. A repeat uses VASP. Our own scripts take slopes where runs give only forces or Berry phases, impose symmetry and sum rules, find the modes, and apply Gonze and Lee's formulas."}, "notes": ["Our DFT code calculated the response to a field and the vibrations at Γ by perturbation theory in r²SCANh, for the relaxed crystal. The force constants come from a coarser k-mesh than usual, and are corrected by the change that r²SCAN shows between the two."], "structure": {"origin_choice": 2, "cell": {"a": 5.401, "c": 11.938}, "sites": [["Sr", "4a", 0, 0.25, 0.125], ["Mo", "4b", 0, 0.25, 0.625], ["O", "16f", 0.1385, 0.0147, 0.7065]], "relaxed_in": "r²SCANh", "starting_structure": "a measured one from the Crystallography Open Database"}, "values": {"electronic_permittivity": 3.35, "static_permittivity": 9.0, "refractive_index": 1.83, "birefringence": 0.001, "lowest_optical_vibration_at_Γ_in_cm⁻¹": 98, "highest_vibration_at_Γ_without_the_longitudinal_shift_in_cm⁻¹": 922, "highest_vibration_at_Γ_with_the_longitudinal_shift_in_cm⁻¹": 935}, "notes_on_the_results": {"notes": ["Electronic permittivity ε∞, with the ions held: 3.35 in the plane of a and b and 3.35 along c, with a mean of 3.35. Well below the gap and above the vibrations, the mean gives a refractive index of 1.830, and the birefringence is 0.001, with the higher index for a field along c.", "Born charges in e, as means over directions: Sr +2.86, Mo +4.36, O −1.80 (principal values −3.29, −1.14 and −0.99).", "Static permittivity, with the ions free and the cell held: 9.69 in the plane of a and b and 7.74 along c, with a mean of 9.04. Of the 5.69 that the ions add to the mean, 2.25 comes from the vibration at 134 cm⁻¹ (kinetic energy 74% O and 24% Sr), 1.02 from that at 168 cm⁻¹ (40% Sr, 37% O and 22% Mo) and 0.70 from that at 155 cm⁻¹ (63% Sr and 28% Mo). The polar vibrations' mean frequency, weighted by what each adds and taken over inverse squares, is 168 cm⁻¹.", "Optical vibrations at Γ, without the longitudinal shift, run from 98 to 922 cm⁻¹, and number 33. The lowest one's kinetic energy is 63% Mo, 22% O and 14% Sr, and the highest one's 100% O. With the field that a long polar wave brings, the highest frequency in any direction is 935 cm⁻¹, and that vibration's kinetic energy is 79% O and 21% Mo."]}, "run_times": {"this_calculation": ["Our DFT code, r²SCANh DFPT Γ-point phonons with their ground state (12 atoms, 32 k-points): 13 min on 16 vCPUs (Intel Xeon).", "Our DFT code, r²SCAN DFPT Γ-point phonons with their ground state, 2 runs (12 atoms): 26 s (32 k-points) and 53 s (75 k-points) on 16 vCPUs (AMD EPYC).", "Our DFT code, r²SCANh single point (12 atoms, 16 k-points): 7 s on 16 vCPUs (AMD EPYC).", "Our DFT code, r²SCANh DFPT permittivity and Born charges with their ground state (12 atoms, 16 k-points): 3.5 min on 16 vCPUs (Intel Xeon).", "Together these used 4.8 vCPU-hours."]}}